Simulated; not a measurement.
{"material": "amorphous Si₄₀La₃₇Al₂₃ oxide", "family": "silicate glasses and oxynitrides", "design": {"base": "Al", "second": "Si", "second_percent": 40, "third": "La", "third_percent": 37, "fourth": null, "fourth_percent": 0, "nitrogen": 0}, "nominal_atomic_percent": {"Al": 8.52, "La": 13.7, "O": 62.96, "Si": 14.81}, "method": "One cell of this glass, which learned potentials quenched from the melt and DFT then relaxed. One cell's values scatter about the glass's. Springs kept the hot anions from pairing. So fast a quench leaves more disorder than a real glass has, and the composition may really crystallise or unmix. VASP then calculated the cells in r²SCAN+rVV10 at one k-point, without spin. A cell counts as relaxed if no force is over 0.15 eV/Å. A learned potential proposes how the ions follow a strain or a field, and directions in which it slides are pinned. That can leave one cell's modulus a fifth too high. The moduli are Voigt's averages, an upper bound. Neighbours are counted within 1.32 times the cation's usual distance to its three nearest anions, and their means are over the cations. The mean bond length averages each kind of bond's median. The formation energy is from the elements' crystals and molecules, whose runs had their own cutoff and k-meshes, with no correction. The electrons' responses are plain r²SCAN's. The spectrum is of independent electrons on a finer mesh, with the empty bands raised by HSE06's shift. Tauc's line is fitted where α is 30,000 to 200,000 per cm, and no gap is given where it ends well below the cells' lowest transitions. The index is at 633 nm, from ε∞ in a finite field, with that spectrum's dispersion.", "check_against_measurements": {"summary": "Against measurements on dense films and bulk glasses of oxides and oxynitrides, this method's mean error, and its root-mean-square error in a change, were: density 1% low and 5% (45 cases); Young's modulus 18% low and 21% (29 cases); index 1% high and 3% (34 cases); dielectric constant κ 3% low and 37% (76 cases); Tauc gap 13% low and 23% (31 cases, and 1 with no value). Over amorphous materials of all sorts, they were 1% high and 2% for 50 bond lengths, and 1% high and 13% for 53 coordination numbers. No formation energy or thermal conductivity was compared.", "properties": {"density": {"bar": "met", "least_change_taken_as_resolved": "12%"}, "Young's modulus": {"bar": "missed, with an error in a change of 21% (23% among films), against a bar of 11% and 64% for predicting no change", "least_change_taken_as_resolved": "26%"}, "refractive index": {"bar": "missed, with an error in a change of 4.1% among films, against a bar of 3.5% and 19% for predicting no change", "least_change_taken_as_resolved": "7%"}, "dielectric constant κ": {"bar": "missed, with an error in a change of 37% (45% among films), against a bar of 15% and 90% for predicting no change", "least_change_taken_as_resolved": "45%"}, "Tauc gap": {"bar": "missed, with an error in a change of 23%, against a bar of 9% and 39% for predicting no change", "least_change_taken_as_resolved": "26%"}, "mean bond length": {"bar": "missed, with an error in a change of 2.7% among films, against a bar of 2% and 22% for predicting no change", "least_change_taken_as_resolved": "4%"}, "mean coordination number": {"bar": "missed, with an error in a change of 13% (15% among films), against a bar of 10% and 69% for predicting no change", "least_change_taken_as_resolved": "17%"}}}, "known_limit": "In the comparison with measurements, five of nine films with much La or Zr had a calculated κ of 1.6 to 1.8 times the measured one, though two of LaLuO₃ had a third too little. So a rise in κ that comes from adding either may not be real.", "atoms_in_the_cell": {"Al": 9, "La": 13, "O": 61, "Si": 14}, "density_g_per_cm3": 4.134, "youngs_modulus_gpa": 68.278, "mean_coordination": 5.083, "mean_bond_length_angstrom": 2.084, "formation_energy_ev_per_atom": -3.331, "static_dielectric_constant": 11.047, "refractive_index": 1.749, "tauc_gap_ev": 6.04, "bulk_modulus_gpa": 60.813, "shear_modulus_gpa": 26.003, "electronic_dielectric_constant": 3.005, "hse06_gap_between_levels_at_gamma_ev": 5.109, "failures": [], "structure_from_the_learned_potential": {"cubic_cell_side_angstrom": 11.076, "positions_angstrom": {"Al": [[0.026, 6.848, 1.969], [5.97, 6.29, 2.818], [9.333, 5.814, 3.735], [5.406, 0.967, 4.232], [5.887, 3.82, 5.044], [3.438, 10.339, 9.032], [8.349, 10.764, 10.197], [1.583, 3.913, 0.665], [6.508, 5.262, 7.397]], "La": [[1.062, 8.371, 7.178], [5.092, 3.98, 10.822], [9.448, 7.778, 9.971], [6.013, 8.229, 8.889], [7.675, 9.197, 3.274], [7.374, 1.869, 1.896], [3.085, 3.405, 3.692], [4.406, 7.295, 5.161], [2.806, 4.407, 7.019], [8.973, 10.495, 6.911], [2.95, 10.12, 2.764], [1.486, 0.975, 6.184], [10.299, 4.158, 6.363]], "O": [[4.549, 10.229, 1.115], [9.925, 10.514, 2.309], [2.235, 0.244, 9.736], [6.487, 0.034, 3.19], [2.322, 2.278, 8.093], [7.991, 9.449, 9.081], [8.998, 6.117, 5.485], [0.91, 3.424, 2.208], [5.336, 8.992, 6.927], [7.938, 7.701, 0.745], [4.913, 5.937, 7.146], [7.328, 3.131, 10.937], [7.837, 6.38, 2.99], [5.174, 1.69, 0.41], [9.766, 8.037, 7.328], [6.549, 5.371, 1.289], [9.438, 2.751, 1.673], [0.678, 6.142, 6.146], [0.572, 4.555, 8.299], [10.875, 6.815, 3.784], [5.406, 5.196, 4.068], [4.289, 3.337, 5.667], [3.263, 8.508, 9.048], [3.134, 4.74, 1.173], [3.971, 9.715, 4.884], [0.146, 1.881, 9.681], [3.695, 1.132, 3.713], [7.105, 4.15, 6.227], [2.603, 5.839, 9.174], [3.348, 10.626, 7.275], [9.882, 10.175, 10.831], [1.937, 8.023, 4.905], [5.59, 0.43, 5.917], [8.502, 5.52, 10.644], [8.761, 0.954, 9.085], [1.665, 6.511, 2.37], [5.953, 7.901, 3.673], [9.276, 10.785, 4.677], [6.165, 2.549, 3.857], [7.574, 6.721, 7.6], [9.18, 3.533, 8.967], [10.659, 1.705, 3.731], [2.376, 2.793, 10.678], [0.902, 10.668, 4.193], [2.545, 5.547, 4.593], [0.16, 10.377, 7.168], [7.953, 8.6, 5.636], [1.369, 3.193, 5.52], [9.96, 4.162, 3.901], [9.7, 5.819, 1.746], [1.224, 10.485, 1.238], [5.062, 10.598, 9.661], [4.306, 6.814, 2.288], [4.862, 6.591, 10.114], [2.671, 7.323, 0.262], [10.813, 8.278, 1.061], [0.672, 5.151, 10.938], [0.434, 7.126, 9.206], [7.058, 11.007, 0.268], [6.677, 4.54, 9.007], [10.239, 1.909, 7.188]], "Si": [[8.081, 6.132, 1.206], [4.61, 10.273, 6.246], [1.79, 1.777, 9.538], [1.26, 6.574, 4.664], [8.577, 7.358, 6.433], [10.496, 3.042, 2.81], [0.947, 5.615, 9.419], [9.904, 2.053, 8.768], [3.015, 6.362, 1.534], [8.0, 4.145, 9.911], [3.363, 7.111, 9.908], [10.525, 0.075, 3.731], [10.847, 9.928, 1.054], [5.373, 0.085, 0.13]]}}, "structure_relaxed_by_dft": {"cubic_cell_side_angstrom": 11.114, "positions_angstrom": {"Al": [[0.074, 6.901, 2.019], [5.99, 6.244, 2.803], [9.4, 5.843, 3.766], [5.457, 0.989, 4.237], [5.901, 3.831, 5.058], [3.452, 10.382, 9.012], [8.371, 10.808, 10.228], [1.615, 3.897, 0.684], [6.527, 5.298, 7.418]], "La": [[1.041, 8.384, 7.314], [5.117, 3.957, 10.842], [9.434, 7.809, 10.099], [6.008, 8.278, 8.844], [7.677, 9.239, 3.31], [7.415, 1.902, 1.902], [3.081, 3.46, 3.716], [4.402, 7.296, 5.128], [2.793, 4.406, 7.043], [9.028, 10.528, 6.959], [2.964, 10.309, 2.693], [1.479, 0.978, 6.228], [10.311, 4.167, 6.395]], "O": [[4.59, 10.264, 1.074], [9.947, 10.569, 2.331], [2.241, 0.231, 9.731], [6.534, 0.045, 3.198], [2.35, 2.293, 8.138], [7.989, 9.478, 9.142], [9.051, 6.184, 5.508], [0.919, 3.424, 2.226], [5.285, 8.987, 6.88], [7.978, 7.677, 0.838], [4.923, 5.946, 7.115], [7.343, 3.117, 10.944], [7.851, 6.215, 3.013], [5.164, 1.702, 0.385], [9.783, 8.1, 7.381], [6.565, 5.351, 1.254], [9.445, 2.859, 1.68], [0.67, 6.11, 6.255], [0.564, 4.508, 8.34], [10.969, 6.829, 3.84], [5.345, 5.139, 4.016], [4.302, 3.331, 5.68], [3.247, 8.552, 9.052], [3.159, 4.751, 1.184], [3.987, 9.745, 4.797], [0.163, 1.889, 9.729], [3.762, 1.203, 3.669], [7.122, 4.191, 6.236], [2.56, 5.901, 9.143], [3.337, 10.646, 7.244], [9.883, 10.201, 10.892], [1.927, 8.042, 5.113], [5.569, 0.412, 5.908], [8.574, 5.496, 10.731], [8.831, 0.944, 9.119], [1.718, 6.581, 2.359], [6.049, 7.828, 3.7], [9.334, 10.818, 4.725], [6.258, 2.55, 3.898], [7.594, 6.754, 7.628], [9.214, 3.536, 9.005], [10.619, 1.732, 3.721], [2.406, 2.764, 10.744], [0.916, 10.777, 4.174], [2.532, 5.594, 4.635], [0.173, 10.413, 7.192], [7.967, 8.657, 5.686], [1.374, 3.198, 5.541], [10.038, 4.199, 3.937], [9.782, 5.884, 1.797], [1.198, 10.585, 1.199], [5.076, 10.66, 9.649], [4.361, 6.842, 2.25], [4.877, 6.624, 10.055], [2.7, 7.322, 0.22], [10.857, 8.338, 1.126], [0.706, 5.113, 10.977], [0.324, 7.076, 9.275], [7.078, 11.088, 0.246], [6.726, 4.588, 9.035], [10.299, 1.923, 7.227]], "Si": [[8.13, 6.088, 1.252], [4.583, 10.283, 6.194], [1.808, 1.777, 9.582], [1.246, 6.605, 4.801], [8.607, 7.409, 6.474], [10.527, 3.086, 2.82], [0.919, 5.588, 9.453], [9.96, 2.064, 8.813], [3.053, 6.39, 1.514], [8.034, 4.157, 9.948], [3.37, 7.139, 9.891], [10.548, 0.102, 3.748], [10.865, 9.984, 1.07], [5.398, 0.102, 0.087]]}}, "run_times": ["melt and quench on the learned potential PET-MAD-S 1.6 (with VASP's single points, to correct its pressure), 6 runs (97 to 100 atoms): 5,724 to 6,327 s each on 4 vCPUs (AMD EPYC, Intel Xeon).", "r²SCAN+rVV10 relaxation in VASP, 6 runs (97 to 100 atoms): 362 to 1,208 s each on 16 vCPUs (AMD EPYC).", "r²SCAN response to a field in VASP, 4 runs (97 to 100 atoms): 1,302 to 3,012 s each on 16 vCPUs (AMD EPYC, Intel Xeon).", "r²SCAN+rVV10 force constants in VASP, 4 runs (97 to 100 atoms): 553 to 1,415 s each on 16 vCPUs (AMD EPYC, Intel Xeon).", "r²SCAN+rVV10 elastic constants in VASP, 6 runs (97 to 100 atoms): 1,066 to 1,829 s each on 16 vCPUs (AMD EPYC, Intel Xeon).", "HSE06 levels in VASP, 4 runs (97 to 100 atoms): 196 to 340 s each on 16 vCPUs (AMD EPYC, Intel Xeon).", "r²SCAN optical spectrum in VASP, 4 runs (97 to 100 atoms): 609 to 1,158 s each on 16 vCPUs (AMD EPYC, Intel Xeon).", "r²SCAN response to a field in VASP (again, by damped steps, as the Born charges had missed their sum rule), 2 runs (97 to 100 atoms): 1,228 to 2,667 s each on 16 vCPUs (AMD EPYC, Intel Xeon)."]}